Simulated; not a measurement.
{"formula": "K3CrPu2Te6", "space_group": "C2/m", "property": "magnetic ordering temperature, exchange couplings and magnons", "method": {"name": "r²SCAN linear response, with a classical Monte Carlo", "program": "The DFT code and UppASD 6.0.2", "known_error": "On insulators it came within a fifth of the measured ordering temperature for 10 of 16 in our first test, but within a quarter for only 3 of 11 in a second, where it gave 0.5 to 5 times the measured one."}, "notes": ["These values belong to the calculated collinear order, which may well not be the real one, and another order would have others.", "The spins are turned slightly, with all the electrons free to relax, and the energy is mapped on E = −Σ J e·e over pairs of unit vectors, so a positive J favours parallel spins.", "The response is on a k-mesh of 80 points, with 132 empty bands and a smearing of 0.05 eV.", "The Curie–Weiss temperature is much rougher than an ordering temperature, and can have the wrong sign where couplings compete.", "For Cr, Mn, Fe and Ni, r²SCAN's couplings are about 1.1 to 1.7 times too strong (judging by Alaei et al., arXiv:2504.15764). Classical spins order too low, which partly hides that in the temperature.", "An element's sites are numbered as they come in the structure.", "The remaining notes are on the crystal's structure and ground state.", "A partly filled 5f shell has several states in r²SCAN, and a calculation can end in one that is up to 0.1 eV per atom above the lowest, with another gap and another ranking of the magnetic orders.", "r²SCAN+rVV10 can choose the wrong magnetic order, or give one to a crystal that really has none."], "caution": "Some of these results are doubtful; see the notes after them.", "values": {"curie_temperature_K": null}, "structure": {"cell": {"a": 7.636, "b": 13.443, "c": 8.425, "beta": 108.11}, "sites": [["K", "2a", 0, 0, 0], ["K", "4g", 0, 0.3241, 0], ["Cr", "2d", 0, 0.5, 0.5], ["Pu", "4h", 0, 0.1647, 0.5], ["Te", "4i", 0.2638, 0, 0.7072], ["Te", "8j", 0.2192, 0.3472, 0.7013]], "relaxed_in": "r²SCAN+rVV10", "starting_structure": "a calculated one from the Alexandria database"}, "ground_state": {"method": "r²SCAN+rVV10", "program": "dft", "energy_above_hull_meV_per_atom": 41, "magnetic_order": "ferromagnetic", "kind_of_order_is_decided_in_this_method": false}, "notes_on_the_results": {"notes": ["Because of the f moments of Pu, none of the figures below is given as a value.", "In this calculation it is an insulator, with a gap of 0.18 eV. That is judged on a k-mesh, between whose points so narrow a gap may close. Its spins are Cr 3.07 and Pu 4.97 μB, with what they induce around them. The moments on Te1 (0.11 μB) and Te2 (0.11 μB) count as induced, and not as spins. Spin–orbit coupling is left out, and the functional describes the f moments of Pu badly, so what follows may be far from the truth.", "The chief couplings in meV, each with the first atom's number of such neighbours: Cr–Pu +9.9 (4 at 4.41 Å), +4.7 (2 at 4.51 Å), +0.05 (4 at 8.39 Å); Pu–Pu +3.4 (2 at 4.45 Å); Cr–Cr +0.9 (4 at 7.73 Å). They are chosen by strength, number and nearness, and the strongest left out is Cr–Cr +1.0 (2 at 7.64 Å).", "All of one atom's couplings add up to: Cr +55.2, Pu +30.9 meV. The model fades them out between 7 and 14 Å, and each sum is of the faded ones, though the chief couplings are given whole.", "In the model this order is stable against every small turn, so no spiral, canting or other order lies lower.", "In a classical Monte Carlo (UppASD) it orders at 83 K, against 158 K in mean field. In one direction its order has next to no stiffness, since its layers or chains are hardly coupled or since couplings cancel, and a lone layer or chain of such spins never quite orders. So the Monte Carlo's figure is only an estimate: the temperature at which the order spreads across the finite sample that was simulated, or across one of its layers. Whether and where the real crystal orders would depend on its anisotropy and on quantum fluctuations, which are left out. The Curie–Weiss temperature is +123 K for these classical spins.", "Magnons, by UppASD's linear spin-wave theory without anisotropy: their band is 42 meV wide, and the stiffness D of ħω = Dq² is 28 meV Å², the geometric mean of three principal values that run from 2.4 to 110. That is an exchange stiffness A of 0.35 pJ/m.", "With the same couplings, quantum spins that all had one S would have mean-field and Curie–Weiss temperatures (S + 1)/S times as large as these classical ones. But the model's moments differ in size, and if the real spins do too, no such factor holds.", "The remaining notes are on the crystal's structure and ground state.", "The ground state's moments on plutonium are the spins alone, without the orbital moments that spin–orbit coupling brings. The real moments on plutonium, and their order, may be quite different, or they may vanish.", "The magnetic order is undecided, since the states that were compared may fill their orbitals differently.", "The gap depends on the magnetic order: on the k-points of the final runs in r²SCAN+rVV10, an order with opposed spins at +11.3 meV per Cr or Pu atom has a gap about 0.3 eV wider than the given order's.", "Calculated moments can open a gap as narrow as this crystal's in one that is really a metal, as r²SCAN's do in TaSe₂, though a real gap may also be wider."]}, "run_times": {"this_property": ["r²SCAN single point (12 atoms, 36 k-points, spin-polarised, light settings): 2.4 min on 4 vCPUs (Intel Xeon).", "r²SCAN single point with exchange couplings (12 atoms, 80 k-points, spin-polarised): 9.8 min on 32 vCPUs (Intel Xeon).", "UppASD, classical Heisenberg Monte Carlo temperature scan with the model's ground state and spin waves (3 spins and 135 couplings per cell, supercells of some thousands of spins): 34 s on 16 vCPUs (AMD EPYC).", "Together these used 5.6 vCPU-hours."]}}